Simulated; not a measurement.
{"formula": "Na2Ti2As2O", "space_group": "I4/mmm", "property": "magnetic ground state among collinear orders", "method": {"name": "r²SCAN", "program": "dft", "known_error": "On insulators without a U in our tests, it told rightly whether a magnet has a net moment or is an antiferromagnet in 124 of 135, missed measured ordered moments by 0.4 μB on average, and gave an order to 9 of 22 that really have none. Its competing phases and elements may have used any of our builds. Put on one zero, their energies agreed within 0.13 meV per atom in nine of ten, but about one magnetic run in fifty ended in another state."}, "notes": ["The moments are spins alone, and a site's is that within a sphere whose radius is about 0.4 of its atom's shortest bond."], "caution": "Some of these results are doubtful; see the notes after them.", "structure": {"cell": {"a": 4.065, "c": 15.22}, "sites": [["Na", "4e", 0, 0, 0.1811], ["Ti", "4c", 0, 0.5, 0], ["As", "4e", 0, 0, 0.3818], ["O", "2a", 0, 0, 0]], "relaxed_in": "r²SCAN", "starting_structure": "a calculated one from the Materials Project"}, "values": {"magnetic_order": "antiferromagnetic", "kind_of_order_is_decided_in_this_method": true, "net_moment_μB_per_formula_unit": 0.0, "site_moments_μB": {"Ti": [0.49, -0.49], "As": [0.05, -0.05, 0.0]}, "list_of_orders": [{"order": "the ground state's order (spins opposed in half of the Ti–Ti pairs at 2.88 Å, half at 4.07 Å and half at 7.59 Å)", "energy_meV_per_magnetic_atom": -11.2}, {"order": "spins opposed in none of the Ti–Ti pairs at 2.88 Å, none at 4.07 Å and all at 7.59 Å", "energy_meV_per_magnetic_atom": -0.4}, {"order": "parallel spins", "energy_meV_per_magnetic_atom": 0}, {"order": "spins opposed in all of the Ti–Ti pairs at 2.88 Å, none at 4.07 Å and all at 7.59 Å (0.2 μB on Ti)", "energy_meV_per_magnetic_atom": 21}, {"order": "spins opposed in half of the Ti–Ti pairs at 2.88 Å, all at 4.07 Å and none at 7.59 Å (0.2 μB on Ti)", "energy_meV_per_magnetic_atom": 37}]}, "ground_state": {"method": "r²SCAN", "program": "dft", "energy_above_hull_meV_per_atom": 0}, "notes_on_the_results": {"notes": ["By their coarse meshes of k-points, the list's energies can be several meV off.", "Spins are opposed in half of the Ti–Ti pairs at 2.87 Å and in half at 4.07 Å. The pairs that O bridges at over 140° are Ti–O–Ti at 4.07 Å (180°), all opposed.", "This is the lowest state found from nine collinear starts. The list's distances and energies, per Ti, are from rougher runs with fewer k-points, on the structure relaxed from parallel spins. With the two compared states relaxed and with the full k-points, this state lies 20 meV per Ti below parallel spins. The list leaves out further states, from +4.0 up.", "In its magnetic order, a distortion shifts atoms by up to 0.03 Å, which is averaged out in the structure that is given.", "Without a U, the gap in r²SCAN of a compound with moments on an open d shell can be several times too narrow."]}}